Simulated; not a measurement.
{"formula": "Sr2BiScO6", "space_group": "P2_1/c", "property": "elastic stiffness", "method": {"name": "r²SCAN, from the stresses under strains of about 1% with the atoms relaxed, at 0 K", "program": "dft", "known_error": "In our tests of r²SCAN on semiconductors and insulators without moments, the bulk modulus was typically 6% from the measured one (167 crystals), and the shear modulus 4%, mostly too high (57)."}, "notes": ["The constants are the independent ones, in Voigt's notation, with x along a and y in the plane of a and b.", "The first three moduli are a polycrystal's, as Hill's means of Reuss's and Voigt's bounds, and they give the sound speeds and the Debye temperature. The hydrostatic bulk modulus is a single crystal's, in the limit of zero pressure. The minimum conductivity is Cahill's estimate of what vibrations alone would carry in the same solid fully disordered, at high temperature, and isn't the crystal's.", "An elastically stable crystal can still have unstable vibrations.", "The values leave out spin–orbit coupling.", "The remaining notes are on the crystal's structure and ground state.", "The gap in r²SCAN is typically 20 to 30% too narrow, by our tests."], "values": {"bulk_modulus_GPa": 141, "shear_modulus_GPa": 77.6, "young_modulus_GPa": 197, "poisson_ratio": 0.27, "elastically_stable": true, "elastic_constants_GPa": {"C11": 237, "C12": 99.7, "C13": 94.2, "C22": 233, "C23": 81.3, "C33": 250, "C44": 84.9, "C55": 77.2, "C66": 78.8, "C15": 1.5, "C25": 0.7, "C35": -0.7, "C46": 0.9}, "density_g_per_cm3": 6.31, "hydrostatic_bulk_modulus_GPa": 141, "bulk_modulus_bounds_GPa": [141, 141], "shear_modulus_bounds_GPa": [77.3, 77.8], "universal_anisotropy_index": 0.04, "bulk_over_shear_modulus": 1.82, "young_moduli_along_x_y_z_GPa": [179, 183, 203], "linear_compressibilities_along_x_y_z_per_TPa": [2.23, 2.52, 2.34], "longitudinal_sound_speed_km_per_s": 6.22, "transverse_sound_speed_km_per_s": 3.5, "mean_sound_speed_km_per_s": 3.9, "debye_temperature_K": 484, "minimum_lattice_thermal_conductivity_W_per_m_K": 1.3}, "structure": {"cell": {"a": 5.785, "b": 5.827, "c": 10.029, "beta": 125.2}, "sites": [["Sr", "4e", 0.2574, 0.0331, 0.7502], ["Bi", "2a", 0, 0, 0], ["Sc", "2d", 0.5, 0, 0.5], ["O", "4e", 0.1755, 0.0186, 0.2499], ["O", "4e", 0.252, 0.714, 0.0393], ["O", "4e", 0.3254, 0.2139, 0.0393]], "relaxed_in": "r²SCAN", "starting_structure": "a calculated one from the Alexandria database"}, "ground_state": {"method": "r²SCAN", "program": "dft", "energy_above_hull_meV_per_atom": 0, "magnetic_order": "none"}, "run_times": {"this_property": ["r²SCAN relaxation in a fixed cell for the elastic constants, 4 runs (20 atoms, 72 k-points): from 16 s (1 step) to 2.3 min (4 steps) on 4 vCPUs, summing to 4.9 min.", "r²SCAN relaxation in a fixed cell for the elastic constants, 5 runs (20 atoms, 72 k-points, 4 steps): 15 to 31 s each on 16 vCPUs, summing to 2.0 min.", "Together these used 52 vCPU-minutes."]}}